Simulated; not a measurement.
{"property": "core-level binding energies and their shifts (XPS)", "surface": "bare RuAl(110)", "species": "N2O (nitrous oxide), adsorbed whole. 1 of its N is bonded to 1 Ru of the surface; its O is bonded to 1 Ru of the surface.", "structure_from": "r²SCAN+rVV10 in our DFT code relaxed it, after a search with a learned potential. It's the lowest structure found in which the adsorbate stays whole, but the search also met a lower product of a reaction. In that functional it lies at -1.18 eV from the clean slab and the free adsorbate.", "series": ["Core levels after adsorption of oxidants on bare RuAl(110), changing the oxidant", "Core levels after adsorption of N2O on bare silicides and aluminides, changing the compound"], "slab": "The slab was cut from the bulk crystal, with 4 atomic layers. The lowest 2 are held at the bulk's places. Here its cell has 32 Ru, 32 Al, 2 N and O in all, on 1.00 nm², which makes 1.00 of the added species per nm².", "definition": "A binding energy is the energy that takes one electron out of that atom's core shell, with the other electrons relaxed and the nuclei held, as in the main line of an X-ray photoelectron spectrum (XPS). It counts from the Fermi level. For a shift from a gas, the clean face's work function is added. A shift is this line less the other, so that a positive one is a higher binding energy. Its initial-state part is the change in the depth of the shell's Kohn–Sham level without a hole, and its final-state part is the rest, which is negative where the hole is better screened. Satellites, multiplets and vibrations are left out.", "method": "Plane-wave PAW DFT in VASP 6.6.1, in r²SCAN, RPBE and PBEsol, all on that one structure, with a cutoff of 450 eV, real-space projectors, Gaussian smearing of 0.15 eV, a Γ-centred 3×3 mesh, and the Coulomb kernel cut off across the vacuum. The PAW files are Ru, Al_GW, N_GW and O. Each energy is the difference of two self-consistent total energies, with and without the hole (ΔSCF). The hole is spherical and has no spin, and the rest of the core is frozen. The runs have no spin. The electron goes to the Fermi level. Our own classical correction, for a charge and its mirror image with the calculated dipole, takes out the repulsion of the hole's periodic images. Charges are Bader's, from critic2, and count the hole's own. They're only a rough guide to a shift, since a hole makes its atom's basin swell, and the border between two atoms of one element moves easily. So a species' gain of Bader electrons overstates what the hole draws from the slab, most of all where its atom is bonded to the surface. A bond here is a distance within about 0.4 Å of the sum of two covalent radii.", "scale": "The calculation gives only differences, so each functional is made to match one measured line of each element, which no shift depends on: O 1s at 539.9 eV in H2O gas (as given by Ozaki et al., 2016); N 1s at 405.52 eV in NH3 gas (as given by Jana and Herbert, 2023); Ru 3d5/2 at 280 eV from the Fermi level in ruthenium (as given by the X-Ray Data Booklet); Al 2p3/2 at 72.7 eV from the Fermi level in aluminium (as given by Preobrajenski et al., 2021).", "known_errors": "Our lab check was on faces of metals, clean and with atoms or small molecules. r²SCAN missed 19 measured shifts of the substrate's own top atoms by 0.07 eV on average, or 20% of their mean size (RPBE by 0.06 eV and PBEsol by 0.06 eV), and by 0.1 at most, and had the right sign in 15 of the 15 of 0.2 eV or more. It missed 34 binding energies by 0.20 eV on average, or 0.05% (RPBE by 0.26 eV and PBEsol by 0.27 eV), and by 0.7 at most. In a change of those from one species or surface to another it missed by 0.29 eV, or 23% of the changes' mean size. That met our own marks. It had no case like this one, with such a species on this sort of substrate, so these values' errors may be larger. The scale of Ru and Al is set in a metallic crystal, and carries over to other materials less well. On such scales r²SCAN's binding energies of gases were off from measurements by -0.1 to +0.1 eV for Sn, -1.2 to -0.3 eV for Ti, -1.1 to -0.3 eV for Cr, +0.3 to +0.4 eV for Fe and +0.2 to +0.9 eV for Co (at most 0.3%), and no other element was tested. A distance between such a line and another element's has that error too, and shifts between like compounds should be surer. On the molecules by which we chose the PAW files, r²SCAN's shifts differed on average from those of all-electron PySCF, whose whole core relaxes, by 0.03 eV for O (2%; 8 molecules; 0.05 eV in the final-state part alone), 0.04 eV for N (1%; 8 molecules; 0.02 eV in the final-state part alone), 0.34 eV for Ru (5%; 3 molecules; 0.07 eV in the final-state part alone) and 0.15 eV for Al (6%; 6 molecules; 0.09 eV in the final-state part alone). In tests on Al, Cu or Ru, a line moved by 0.02 eV on average and 0.07 at most with the holes twice as far apart, at the same coverage (6 holes, in PBEsol); by 0.01 eV on average and 0.02 at most with a finer k-mesh (6 holes, in PBEsol); by 0.04 eV on average and 0.14 at most with a cutoff of 600 eV and exact projectors (6 holes, in r²SCAN). At the top of a tall species the holes' distance moved one by 0.11 eV. No thicker slab of a metal was tested. No shift of a surface species from a free molecule was checked against measurements, and such a one also has the error of the face's vacuum level. The lines are for this coverage, and include the field of the species in the other cells. In three PBEsol tests outside metals, a quarter of the coverage moved a line by 0.14 to 0.37 eV, or 14 to 27% of the species' change to the vacuum level. A line also depends on its structure: bonds 0.02 Å shorter moved one molecule's Hf 4f by 0.22 eV.", "substrate": {"about": "Its own lines are of a hole in a supercell of 128 atoms of the bulk crystal, at the slab's calculated lattice. The scales' crystals have lattices of their own, so even a pure metal's line can differ a little from the one that sets its scale.", "binding_energy_eV": {"Ru 3d5/2": {"r²SCAN": 278.67, "RPBE": 278.71, "PBEsol": 278.68}, "Al 2p3/2": {"r²SCAN": 71.62, "RPBE": 71.71, "PBEsol": 71.67}}, "clean_face's_work_function_eV": {"r²SCAN": 4.75, "RPBE": 4.58, "PBEsol": 4.8}, "work_function_with_the_species_in_r²SCAN_eV": 5.28}, "lines": [{"line": "O 1s", "atom": "O1", "which_is": "O in N2O, bonded to N, and to Ru of the surface", "atoms_like_it_with_itself": 1, "bond_lengths_ang": {"N": [1.35], "surface Ru": [2.03]}, "height_over_the_clean_face's_outermost_heavy_atom_ang": 2.1, "binding_energy_eV": {"r²SCAN": 530.21, "RPBE": 530.3, "PBEsol": 530.51}, "shifts": [{"from": "free N2O's O bonded to N", "eV": {"r²SCAN": -6.84, "RPBE": -6.76, "PBEsol": -6.51}, "initial-state_part_in_r²SCAN_eV": -1.58, "final-state_part_in_r²SCAN_eV": -5.26}], "in_r²SCAN": {"bader_charge_without_and_with_the_hole_e": [-0.59, -0.45], "species'_gain_of_bader_electrons_with_the_hole": 0.81, "correction_for_the_hole's_images_already_included_eV": 0.0}}, {"line": "N 1s", "atom": "N2", "which_is": "N in N2O, bonded to N, and to Ru of the surface", "atoms_like_it_with_itself": 1, "bond_lengths_ang": {"N": [1.21], "surface Ru": [1.88]}, "height_over_the_clean_face's_outermost_heavy_atom_ang": 2.0, "binding_energy_eV": {"r²SCAN": 397.64, "RPBE": 397.63, "PBEsol": 397.83}, "shifts": [{"from": "free N2O's N bonded to N", "eV": {"r²SCAN": -6.13, "RPBE": -6.06, "PBEsol": -5.84}, "initial-state_part_in_r²SCAN_eV": -0.61, "final-state_part_in_r²SCAN_eV": -5.52}], "in_r²SCAN": {"bader_charge_without_and_with_the_hole_e": [-0.4, -0.76], "species'_gain_of_bader_electrons_with_the_hole": 0.91, "correction_for_the_hole's_images_already_included_eV": 0.0}}, {"line": "N 1s", "atom": "N3", "which_is": "N in N2O, bonded to N and O", "atoms_like_it_with_itself": 1, "bond_lengths_ang": {"N": [1.21], "O": [1.35]}, "height_over_the_clean_face's_outermost_heavy_atom_ang": 2.7, "binding_energy_eV": {"r²SCAN": 399.2, "RPBE": 399.18, "PBEsol": 399.33}, "shifts": [{"from": "free N2O's N bonded to N and O", "eV": {"r²SCAN": -8.65, "RPBE": -8.43, "PBEsol": -8.26}, "initial-state_part_in_r²SCAN_eV": -3.33, "final-state_part_in_r²SCAN_eV": -5.32}], "in_r²SCAN": {"bader_charge_without_and_with_the_hole_e": [0.2, -0.32], "species'_gain_of_bader_electrons_with_the_hole": 0.95, "correction_for_the_hole's_images_already_included_eV": 0.0}}, {"line": "Ru 3d5/2", "atom": "Ru4", "which_is": "surface Ru bonded to 6 Al and 4 Ru, and to N of the species", "atoms_like_it_with_itself": 1, "bond_lengths_ang": {"Al": [2.61, 2.61, 2.61, 2.61, 2.7, 2.77], "Ru": [2.92, 2.99, 3.11, 3.11], "species N": [1.88]}, "height_over_the_clean_face's_outermost_heavy_atom_ang": 0.2, "binding_energy_eV": {"r²SCAN": 279.44, "RPBE": 279.42, "PBEsol": 279.4}, "shifts": [{"from": "the substrate's own line", "eV": {"r²SCAN": 0.78, "RPBE": 0.72, "PBEsol": 0.72}, "initial-state_part_in_r²SCAN_eV": 0.85, "final-state_part_in_r²SCAN_eV": -0.07}], "in_r²SCAN": {"bader_charge_without_and_with_the_hole_e": [-1.17, -1.12], "correction_for_the_hole's_images_already_included_eV": 0.0}}, {"line": "Ru 3d5/2", "atom": "Ru5", "which_is": "surface Ru bonded to 6 Al and 4 Ru, and to O of the species", "atoms_like_it_with_itself": 1, "bond_lengths_ang": {"Al": [2.58, 2.58, 2.61, 2.61, 2.61, 2.66], "Ru": [2.98, 2.99, 3.01, 3.02], "species O": [2.03]}, "height_over_the_clean_face's_outermost_heavy_atom_ang": 0.1, "binding_energy_eV": {"r²SCAN": 279.05, "RPBE": 279.05, "PBEsol": 279.04}, "shifts": [{"from": "the substrate's own line", "eV": {"r²SCAN": 0.39, "RPBE": 0.35, "PBEsol": 0.35}, "initial-state_part_in_r²SCAN_eV": 0.5, "final-state_part_in_r²SCAN_eV": -0.11}], "in_r²SCAN": {"bader_charge_without_and_with_the_hole_e": [-1.32, -1.25], "correction_for_the_hole's_images_already_included_eV": 0.0}}], "agreement_of_the_functionals": {"shifts_whose_sign_they_agree_on": 5, "shifts_whose_sign_they_disagree_on": 0, "their_mean_span": "0.22 eV, or 5% of the shifts' mean size"}, "clean_face's_top_atoms'_binding_energies_in_r²SCAN_eV": ["Ru bonded to 6 Al and 4 Ru, 0.0 Å deep: 278.53", "Ru bonded to 8 Al and 6 Ru, 2.1 Å deep: 278.81"], "structure": {"about": "In Å, with z along the outward normal. The atoms with lines are numbered, and the rest of the species and the slab's nearest atoms follow.", "cell_ang": [[11.907, 0.0, 0.0], [-5.954, 8.42, 0.0], [0.0, 0.0, 19.0]], "atoms": ["O1 0.00 0.00 0.00", "N2 -2.19 0.03 -0.13", "N3 -1.22 0.02 0.58", "Ru4 -2.81 0.02 -1.91", "Ru5 0.18 0.03 -2.03", "Al 1.66 -2.08 -2.13", "Al 1.67 2.13 -2.13", "Al -1.32 0.02 -4.16", "Al -4.29 -2.12 -2.13", "Al -1.32 -2.11 -2.16", "Al -4.30 2.16 -2.13", "Al -1.33 2.15 -2.16", "Al 1.67 0.02 -4.22", "Al -4.31 0.02 -4.23", "Ru -5.72 0.02 -2.12", "Ru 3.15 0.02 -2.14", "Ru 0.18 2.11 -4.20", "Ru 0.18 -2.06 -4.20", "Ru -2.81 -2.07 -4.20", "Ru -2.81 2.11 -4.20"]}, "run_times": ["the ground state of a slab in VASP, in PBEsol and then RPBE and then r²SCAN (67 atoms): 853 s on 16 vCPUs (AMD EPYC).", "a core hole of a slab in VASP, in PBEsol and then RPBE and then r²SCAN, 5 runs (67 atoms): 646 to 1,506 s each on 16 vCPUs (AMD EPYC)."]}